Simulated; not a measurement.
{"material": "Hf2Si", "structure_type": "CuAl2 type", "space_group": "I4/mcm (140)", "method": "Plane-wave PAW DFT, on a perfect, fully ordered crystal. r²SCAN, PBEsol and RPBE each relaxed it at 0 K within its space group, and searched its primitive cell for a lower electronic or magnetic state. Each keeps its own lattice. The main method is r²SCAN, whose lattice and moments any further method takes, with no such search. Spin–orbit coupling is left out unless it's named. The linearised Boltzmann equation was solved with harmonic phonons and their couplings from density-functional perturbation theory. It leaves out thermal expansion, anharmonicity, defects, and scattering by other electrons or by spins. A mean resistivity is that of the mean conductivity. A mean free path is the Fermi surface's ρλ over the resistivity, unless it's weighted by the current.", "lab_check": "This method missed its lab check. At room temperature the main method differed from the measured phonon-limited resistivities of 10 compounds by a factor of 1.6 on average (7 too low). Studies of one compound can differ by 70%. It differed from 16 less certain values, most of which include defects' resistance, by a factor of 1.9 on average (15 too low).", "conventional_cell_by_method": {"r²SCAN": {"a_A": 6.5574, "c_A": 5.1709}, "PBEsol": {"a_A": 6.5096, "c_A": 5.1461}, "RPBE": {"a_A": 6.6288, "c_A": 5.2299}}, "primitive_cell_in_r²SCAN": {"vectors_A": [[-3.2787, 3.2787, 2.5855], [3.2787, -3.2787, 2.5855], [3.2787, 3.2787, -2.5855]], "fractional_sites": [["Hf", 0.3433, 0.1567, 0.5], ["Hf", 0.8433, 0.3433, 0.1866], ["Hf", 0.6567, 0.8433, 0.5], ["Hf", 0.1567, 0.6567, 0.8134], ["Si", 0.25, 0.25, 0.0], ["Si", 0.75, 0.75, 0.0]]}, "by_method": {"r²SCAN": {"resistivity_uohm_cm": {"295 K": {"along a": 33.2, "along c": 13.5, "mean": 22.4}, "373 K": {"along a": 42.4, "along c": 17.2, "mean": 28.5}, "673 K": {"along a": 75.4, "along c": 29.4, "mean": 49.5}}, "at_295_K": {"mean_free_path_nm": {"along a": 9.53, "along c": 8.74}, "current_weighted_mean_free_path_nm": {"along a": 11.0, "along c": 10.3}}, "on_the_0_K_Fermi_surface": {"electron_phonon_coupling": 0.256, "transport_coupling": {"along a": 0.254, "along c": 0.301}, "log_mean_phonon_meV": 16.8, "squared_plasma_energy_eV2": {"along a": 7.81, "along c": 22.5}}}, "PBEsol": {"resistivity_uohm_cm": {"295 K": {"along a": 32.5, "along c": 12.6, "mean": 21.3}, "373 K": {"along a": 41.6, "along c": 16.1, "mean": 27.2}, "673 K": {"along a": 75.1, "along c": 28.2, "mean": 48.3}}, "at_295_K": {"mean_free_path_nm": {"along a": 8.89, "along c": 8.65}, "current_weighted_mean_free_path_nm": {"along a": 9.8, "along c": 9.87}}, "on_the_0_K_Fermi_surface": {"electron_phonon_coupling": 0.239, "transport_coupling": {"along a": 0.233, "along c": 0.276}, "log_mean_phonon_meV": 16.2, "squared_plasma_energy_eV2": {"along a": 7.9, "along c": 23.5}}}, "RPBE": {"resistivity_uohm_cm": {"295 K": {"along a": 38.8, "along c": 14.7, "mean": 25.1}, "373 K": {"along a": 49.0, "along c": 18.4, "mean": 31.6}, "673 K": {"along a": 85.0, "along c": 31.1, "mean": 53.9}}, "at_295_K": {"mean_free_path_nm": {"along a": 8.18, "along c": 7.49}, "current_weighted_mean_free_path_nm": {"along a": 9.32, "along c": 8.74}}, "on_the_0_K_Fermi_surface": {"electron_phonon_coupling": 0.279, "transport_coupling": {"along a": 0.261, "along c": 0.321}, "log_mean_phonon_meV": 15.2, "squared_plasma_energy_eV2": {"along a": 7.05, "along c": 22.7}}}, "r²SCAN with spin–orbit coupling": {"resistivity_uohm_cm": {"295 K": {"along a": 34.1, "along c": 14.3, "mean": 23.3}, "373 K": {"along a": 43.7, "along c": 18.2, "mean": 29.8}, "673 K": {"along a": 77.6, "along c": 30.9, "mean": 51.6}}, "at_295_K": {"mean_free_path_nm": {"along a": 9.35, "along c": 8.55}, "current_weighted_mean_free_path_nm": {"along a": 10.8, "along c": 10.1}}, "on_the_0_K_Fermi_surface": {"electron_phonon_coupling": 0.247, "transport_coupling": {"along a": 0.231, "along c": 0.276}, "log_mean_phonon_meV": 16.3, "squared_plasma_energy_eV2": {"along a": 7.59, "along c": 21.2}}}}, "mean_resistivity_at_295_K": {"range_across_methods_as_percent_of_their_mean": 16.0, "over_copper's_in_the_same_functional": {"r²SCAN": 13.5, "PBEsol": 13.1, "RPBE": 13.4, "r²SCAN with spin–orbit coupling": 14.1}}, "convergence_in_r²SCAN_at_295_K": {"meshes": {"electrons": [16, 16, 16], "phonons": [4, 4, 4], "scattering": [16, 16, 16]}, "compared_with": "only a scattering mesh of half the divisions", "largest_change_of_the_resistivity_along_an_axis_percent": -0.3}, "run_times": ["r²SCAN relaxation of the crystal, with a search for lower electronic states, in the DFT code (6 atoms): 344 s on 16 vCPUs (AMD EPYC).", "PBEsol relaxation of the crystal, with a search for lower electronic states, in the DFT code (6 atoms): 161 s on 32 vCPUs (AMD EPYC).", "RPBE relaxation of the crystal, with a search for lower electronic states, in the DFT code (6 atoms): 450 s on 32 vCPUs (Intel Xeon).", "r²SCAN phonons and phonon-limited resistivity, in the DFT code, 2 runs (6 atoms): 1,903 to 2,871 s each on 32 vCPUs (AMD EPYC).", "PBEsol phonons and phonon-limited resistivity, in the DFT code, 2 runs (6 atoms): 1,136 to 1,137 s each on 32 vCPUs (AMD EPYC).", "RPBE phonons and phonon-limited resistivity, in the DFT code, 2 runs (6 atoms): 1,209 to 1,211 s each on 32 vCPUs (AMD EPYC).", "phonons and phonon-limited resistivity in the DFT code, with no result as it passed its time limit, 2 runs: 18,004 s each on 32 vCPUs (AMD EPYC).", "r²SCAN with spin–orbit coupling phonons and phonon-limited resistivity, in the DFT code, 2 runs (6 atoms): 611 to 657 s each on one H200."]}